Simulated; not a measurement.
{"formula": "Sr2PdTeO6", "space_group": "C2/m", "property": "electric field gradients and quadrupole couplings", "method": {"name": "r²SCAN", "program": "dft", "known_error": "In our tests on 74 crystals, 83 quadrupole couplings of various elements lay typically 10% from the measured ones, and within 25% four times in five, though small ones can be far off."}, "notes": ["The gradients are for atoms at rest. Vzz is the tensor's principal value of largest size. A coupling is the size of eQVzz/h, for the isotope's tabulated quadrupole moment Q (Stone, IAEA, INDC(NDS)-0833, 2021). A site's number counts its element's sites in the structure's order.", "Spin–orbit coupling is left out, which can move the gradients at and beside Te. In our tests it moved some heavy elements' by next to nothing, and Bi's in Bi₂Se₃ by over half.", "The remaining notes are on the crystal's structure and ground state.", "In our tests on compounds of Rh, Ir, Pd, Pt or Au with oxygen or a halogen, the gap in r²SCAN was typically 30 to 50% narrower than HSE06's, which may itself be too wide."], "structure": {"cell": {"a": 10.762, "b": 5.406, "c": 5.052, "beta": 109.76}, "sites": [["Sr", "4i", 0.2309, 0, 0.7158], ["Pd", "2a", 0, 0, 0], ["Te", "2d", 0, 0.5, 0.5], ["O", "4i", 0.3263, 0, 0.2307], ["O", "8j", 0.0715, 0.2494, 0.3115]], "relaxed_in": "r²SCAN", "starting_structure": "a calculated one from the Alexandria database"}, "values": {"sites": {"Sr": {"Vzz_1e21_V_per_m2": -8.09, "asymmetry": 0.57, "isotope": "87Sr", "quadrupole_coupling_size_MHz": 59.7, "highest_NQR_line_MHz": 9.68}, "Pd": {"Vzz_1e21_V_per_m2": null}, "Te": {"Vzz_1e21_V_per_m2": -11.2, "asymmetry": 0.01}, "O1": {"Vzz_1e21_V_per_m2": 11.8, "asymmetry": 0.15, "Vzz_axis": "towards a neighbouring Te", "isotope": "17O", "quadrupole_coupling_size_MHz": 7.28, "highest_NQR_line_MHz": 2.18}, "O2": {"Vzz_1e21_V_per_m2": 12.2, "asymmetry": 0.67, "Vzz_axis": "at 14° to its shortest bond (to Te)", "isotope": "17O", "quadrupole_coupling_size_MHz": 7.56, "highest_NQR_line_MHz": 2.11}}}, "ground_state": {"method": "r²SCAN", "program": "dft", "energy_above_hull_meV_per_atom": 14, "magnetic_order": "none"}, "notes_on_the_results": {"notes": ["In 10²¹ V/m², Vzz comes out as −7.89 (asymmetry 0.22) at Pd. That isn't given as a value, since it's what is left of large parts that cancel, on which our codes have disagreed.", "By Löwdin's projections, O1's p orbital along the axis of Vzz holds 1.47 electrons, and the two across it 1.78 each on average; O2's p orbital along the axis of Vzz holds 1.47 electrons, and the two across it 1.77 each on average. These counts move charge from anions to cations, so they compare only between sites with like neighbours, and to about 0.03 electron. In our tests such counts followed large changes of a gradient, but not always those of about 10%."]}, "run_times": {"this_property": ["r²SCAN single point with electric field gradients (10 atoms, 270 k-points): 12 s on 4 vCPUs (AMD EPYC).", "r²SCAN single point (10 atoms, 270 k-points): 15 s on 4 vCPUs (AMD EPYC).", "Together these used 1.8 vCPU-minutes."]}}